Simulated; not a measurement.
{"formula": "La6RuSb2", "space_group": "P-62m", "property": "a calculation that gave no result", "of": {"calculation": "a calculation of field gradients", "settings": {"element": "Sb", "spin_orbit": false}}, "method": {"name": "a calculation of field gradients, for the crystal as relaxed in r²SCAN+rVV10", "program": "dft"}, "notes": ["The remaining notes are on the crystal's structure and ground state.", "r²SCAN+rVV10 can give a metal moments that are too large, or that the real one lacks, and can choose the wrong order."], "caution": "The crystal's structure or ground state is in some doubt; see the notes after the results.", "structure": {"cell": {"a": 8.699, "c": 4.23}, "sites": [["La", "3f", 0.4109, 0, 0], ["La", "3g", 0.7653, 0, 0.5], ["Ru", "1a", 0, 0, 0], ["Sb", "2d", "1/3", "2/3", 0.5]], "relaxed_in": "r²SCAN+rVV10", "starting_structure": "a calculated one from the Alexandria database"}, "ground_state": {"method": "r²SCAN+rVV10", "program": "dft", "energy_above_hull_meV_per_atom": 56, "magnetic_order": "ferromagnetic"}, "notes_on_the_results": {"notes": ["The electrons settled in another state when they were calculated again.", "The remaining notes are on the crystal's structure and ground state.", "In its magnetic order, a distortion strains the crystal by up to 0.6% and shifts atoms by up to 0.06 Å, which is averaged out in the structure that is given."]}, "run_times": {"this_calculation": ["r²SCAN+rVV10 single point with electric field gradients, 3 runs (9 atoms, spin-polarised): from 3.3 min (660 k-points) to 13 min (1,440 k-points) on 16 vCPUs (AMD EPYC), summing to 24 min."]}}